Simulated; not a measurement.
{"formula": "Ca4GdO(BO3)3", "space_group": "Cm", "property": "phonon spectrum", "method": {"name": "harmonic phonons by finite displacements in r²SCAN", "program": "Our DFT code for the forces and phonopy 4.13 for the interpolation, with our own scripts for the force constants and sums", "known_error": "In our tests of r²SCAN, 11 of 136 crystals with a measured structure had an imaginary mode, and in 7 crystals whose lowest mode was at 20i to 73i cm⁻¹, VASP's lay within 9 cm⁻¹ of it."}, "notes": ["Its magnetic state has less symmetry than its space group, as has any distortion that comes with it, which can split modes, and where it makes two kinds of one named point, the softer is listed.", "The LO–TO splitting is from Born charges and ε∞ found by perturbation theory in our DFT code with PBEsol, on the crystal as relaxed in PBEsol, so the longitudinal modes and the highest frequency are less sure than the rest.", "The optical frequencies at Γ are without the shift of the longitudinal modes.", "The zone's boundary is listed only where a wave doubles the cell.", "A negative frequency is an imaginary one.", "Wavevectors q are in the reciprocal axes of the conventional cell. After ≡ comes the shortest equivalent one.", "The remaining notes are on the crystal's structure and ground state.", "The gap in r²SCAN is typically 20 to 30% too narrow, by our tests.", "r²SCAN can choose the wrong magnetic order, or give one to a crystal that really has none."], "caution": "Some of these results are doubtful; see the notes after them.", "values": {"has_imaginary_modes": true, "most_imaginary_frequency_cm-1": -21, "most_imaginary_at": "q = (1/3, 1, 0)", "highest_frequency_cm-1": 1365, "optical_frequencies_at_gamma_cm-1": [42, 94, 107, 111, 126, 129, 140, 151, 162, 174, 197, 211, 234, 242, 244, 245, 249, 257, 269, 279, 290, 292, 295, 298, 300, 303, 310, 318, 327, 334, 370, 377, 456, 588, 595, 600, 607, 619, 628, 736, 746, 748, 936, 938, 948, 1227, 1257, 1268, 1289, 1309, 1352], "highest_longitudinal_frequency_at_gamma_cm-1": 1357, "frequencies_at_zone_boundary_cm-1": {"q = (1/2, 1/2, 0)": [37, 59, 80, 85, 89, 98, 116, 123, 125, 133, 152, 165, 181, 194, 200, 222, 236, 244, 248, 253, 263, 265, 266, 279, 289, 298, 301, 304, 310, 316, 335, 340, 371, 382, 396, 485, 588, 594, 603, 612, 620, 631, 736, 746, 748, 936, 937, 949, 1244, 1258, 1264, 1322, 1354, 1365], "q = (1, 0, 0) ≡ (0, 1, 0)": [44, 54, 60, 72, 77, 109, 116, 123, 123, 140, 151, 161, 188, 202, 216, 219, 236, 245, 248, 257, 267, 268, 269, 274, 293, 296, 304, 306, 309, 310, 316, 338, 370, 400, 419, 458, 588, 596, 603, 609, 616, 632, 736, 747, 748, 936, 938, 948, 1248, 1250, 1270, 1321, 1348, 1360], "q = (1/2, 1/2, 1/2)": [56, 80, 99, 119, 123, 133, 154, 157, 163, 179, 190, 192, 204, 219, 222, 228, 247, 251, 255, 260, 277, 280, 285, 291, 296, 302, 304, 309, 316, 323, 330, 338, 347, 375, 409, 487, 587, 595, 600, 606, 608, 616, 769, 769, 771, 932, 933, 941, 1230, 1245, 1251, 1266, 1280, 1281], "q = (1, 0, 1/2) ≡ (0, 1, 1/2)": [58, 90, 100, 126, 131, 133, 144, 153, 169, 171, 190, 192, 197, 211, 212, 238, 240, 246, 265, 267, 276, 289, 289, 291, 294, 301, 303, 309, 313, 319, 326, 335, 352, 386, 406, 484, 585, 594, 602, 603, 612, 616, 769, 770, 771, 932, 933, 941, 1231, 1239, 1257, 1263, 1275, 1289], "q = (0, 0, 1/2)": [70, 73, 100, 118, 128, 139, 142, 178, 180, 181, 185, 194, 200, 203, 207, 230, 233, 249, 260, 263, 279, 281, 287, 290, 293, 296, 306, 311, 316, 329, 331, 343, 351, 368, 411, 488, 585, 594, 597, 610, 612, 613, 769, 770, 771, 932, 933, 941, 1231, 1243, 1253, 1266, 1275, 1286]}, "dispersion_cm-1": {"(ζ, 0, 0)": {"ζ = 0": [0, 0, 0, 42, 95, 107, 113, 127, 129, 140, 152, 162, 180, 197, 211, 234, 243, 245, 248, 250, 260, 269, 280, 291, 292, 295, 300, 300, 304, 310, 327, 334, 370, 377, 404, 492, 588, 595, 600, 609, 619, 630, 736, 746, 749, 936, 938, 948, 1248, 1257, 1289, 1309, 1346, 1352], "ζ = 1/2*": [16, 60, 70, 87, 93, 100, 120, 121, 126, 136, 152, 159, 184, 188, 213, 221, 235, 239, 249, 250, 261, 265, 270, 276, 293, 298, 301, 306, 311, 316, 336, 337, 371, 389, 390, 485, 587, 596, 599, 613, 621, 631, 736, 746, 748, 937, 937, 949, 1248, 1256, 1263, 1321, 1353, 1365], "ζ = 2/3": [-21, 63, 70, 82, 83, 104, 117, 126, 129, 142, 151, 163, 190, 191, 207, 225, 235, 236, 248, 250, 260, 266, 271, 272, 293, 298, 303, 304, 309, 315, 336, 337, 371, 390, 401, 476, 589, 596, 598, 615, 619, 632, 736, 747, 748, 936, 937, 949, 1248, 1251, 1263, 1322, 1356, 1362], "ζ = 1": [44, 54, 60, 72, 77, 109, 116, 123, 123, 140, 151, 161, 188, 202, 216, 219, 236, 245, 248, 257, 267, 268, 269, 274, 293, 296, 304, 306, 309, 310, 316, 338, 370, 400, 419, 458, 588, 596, 603, 609, 616, 632, 736, 747, 748, 936, 938, 948, 1248, 1250, 1270, 1321, 1348, 1360]}, "(0, ζ, 0)": {"ζ = 0": [0, 0, 0, 42, 94, 107, 111, 126, 140, 146, 151, 165, 174, 201, 218, 242, 243, 244, 249, 251, 257, 270, 279, 290, 293, 297, 299, 303, 310, 313, 318, 334, 370, 372, 429, 456, 590, 596, 600, 607, 619, 628, 736, 748, 748, 936, 938, 948, 1227, 1268, 1289, 1309, 1343, 1357], "ζ = 1/2*": [28, 41, 52, 68, 82, 93, 115, 119, 131, 140, 157, 169, 180, 206, 212, 232, 242, 246, 248, 252, 262, 268, 273, 283, 293, 296, 300, 302, 310, 313, 317, 338, 370, 385, 426, 457, 590, 593, 605, 606, 618, 630, 736, 747, 748, 936, 938, 948, 1234, 1265, 1276, 1317, 1345, 1359], "ζ = 1": [44, 54, 60, 72, 77, 109, 116, 123, 123, 140, 151, 161, 188, 202, 216, 219, 236, 245, 248, 257, 267, 268, 269, 274, 293, 296, 304, 306, 309, 310, 316, 338, 370, 400, 419, 458, 588, 596, 603, 609, 616, 632, 736, 747, 748, 936, 938, 948, 1248, 1250, 1270, 1321, 1348, 1360]}, "(0, 0, ζ)": {"ζ = 0": [0, 0, 0, 42, 98, 107, 113, 127, 129, 140, 152, 162, 180, 197, 211, 234, 244, 245, 245, 257, 268, 269, 286, 292, 295, 297, 300, 303, 305, 310, 327, 330, 346, 377, 453, 463, 588, 595, 601, 609, 619, 628, 740, 746, 767, 936, 938, 948, 1227, 1257, 1289, 1291, 1311, 1352], "ζ = 1/4*": [20, 70, 70, 103, 123, 129, 136, 144, 160, 169, 178, 186, 206, 211, 221, 226, 232, 240, 241, 253, 262, 264, 281, 285, 293, 299, 307, 309, 313, 315, 331, 335, 358, 374, 435, 473, 587, 595, 597, 609, 616, 622, 755, 759, 770, 933, 934, 944, 1227, 1255, 1270, 1271, 1297, 1317], "ζ = 1/2": [70, 73, 100, 118, 128, 139, 142, 178, 180, 181, 185, 194, 200, 203, 207, 230, 233, 249, 260, 263, 279, 281, 287, 290, 293, 296, 306, 311, 316, 329, 331, 343, 351, 368, 411, 488, 585, 594, 597, 610, 612, 613, 769, 770, 771, 932, 933, 941, 1231, 1243, 1253, 1266, 1275, 1286]}}, "density_of_states": {"bin_width_cm-1": 100, "percent_of_modes": [7, 17, 24, 15, 4, 5, 7, 6, 0, 6, 0, 0, 8, 3], "percent_imaginary": "<0.1"}, "mean_frequency_cm-1": null, "zero_point_energy_meV_per_atom": null, "vibrational_entropy_J_per_K_mol_atoms": null, "isochoric_heat_capacity_J_per_K_mol_atoms": null}, "structure": {"cell": {"a": 8.077, "b": 15.998, "c": 3.552, "beta": 101.28}, "sites": [["Ca", "4b", 0, 0.1127, 0], ["Ca", "4b", 0.1227, 0.3175, 0.3293], ["Gd", "2a", 0.3592, 0, 0.6728], ["B", "2a", 0.7341, 0, 0.3733], ["B", "4b", 0.3093, 0.1944, 0.7549], ["O", "2a", 0.1855, 0, 0.0924], ["O", "2a", 0.5599, 0, 0.2765], ["O", "4b", 0.1521, 0.1718, 0.5572], ["O", "4b", 0.3201, 0.4253, 0.4214], ["O", "4b", 0.3279, 0.269, 0.9502], ["O", "4b", 0.4472, 0.1429, 0.7527]], "relaxed_in": "r²SCAN", "starting_structure": "a measured one from the Crystallography Open Database"}, "ground_state": {"method": "r²SCAN", "program": "our DFT code", "energy_above_hull_meV_per_atom": 0, "magnetic_order": "antiferromagnetic"}, "notes_on_the_results": {"notes": ["The force constants are from frozen waves at 8 distinct wavevectors, on a superlattice that is at least 7 Å across. One more wave was calculated, where the interpolation was imaginary.", "There are imaginary modes at 1 of the 9 wavevectors that were calculated. The lowest calculated mode is 21i cm⁻¹ at q = (1/3, 1, 0). It has 46% of its kinetic energy on O, 31% on Ca and 18% on Gd. O moves furthest. So the crystal would probably distort at 0 K, unless zero-point motion prevents it. Heat can make such a structure stable, which harmonic phonons can't show.", "The sums over the modes don't count as values, since they need every mode to be real. With every imaginary mode taken as a real one of the same size, the sums over the zone give a mean frequency of 461 cm⁻¹, a zero-point energy of 85.8 meV per atom, and at 298 K an entropy of 18.3 and a heat capacity of 17.2 J/(K·mol of atoms). The lowest gap in the spectrum runs from 492 to 585 cm⁻¹.", "The forces are those of its calculated antiferromagnetic order at 0 K.", "The dispersion's lines are in the reciprocal axes of the conventional cell, and run from Γ up to the wave that doubles the primitive cell. A point with * is interpolated, which is least sure for the lowest branches, and can make a real mode imaginary. At ζ = 0 the longitudinal modes have their shift for that direction. On a superlattice under 10 Å across, a low mode with * can be off by half or more, as one was in our test of HfVGe. The moments make some equivalent directions unlike. Each line is only one of those, and its indices don't say which. Here the interpolation may well make the lowest modes too soft."]}, "run_times": {"this_property": ["Our DFT code, r²SCAN single point, 596 runs (spin-polarised): from 18 s (36 atoms, 48 k-points) to 91 s (108 atoms, 12 k-points) on 16 vCPUs (AMD EPYC), summing to 8.8 h.", "Our DFT code, PBEsol single point, 2 runs (36 atoms, spin-polarised): 24 s (36 k-points) and 67 s (96 k-points) on 16 vCPUs (AMD EPYC).", "Our DFT code, PBEsol relaxation (36 atoms, 36 k-points, spin-polarised, 5 steps): 38 s on 16 vCPUs (AMD EPYC).", "Our DFT code, PBEsol single point with band energies, 2 runs (36 atoms, 96 k-points, spin-polarised): 97 s (bands at 29 k-points) and 2.3 min (bands at 117 k-points) on 16 vCPUs (AMD EPYC).", "Our DFT code, PBEsol DFPT permittivity and Born charges with their ground state (36 atoms, 36 k-points, further k-points of its own for the field's response, spin-polarised): 2.3 min on 16 vCPUs (AMD EPYC).", "phonopy, phonon spectrum and thermal properties from given force constants (18 atoms): 10 s on 4 vCPUs (AMD EPYC).", "phonopy, phonon density of states from given force constants (18 atoms): 5 s on 4 vCPUs (AMD EPYC).", "phonopy, phonon dispersion from given force constants (18 atoms): 2 s on 4 vCPUs (AMD EPYC).", "Together these used 143 vCPU-hours."]}}